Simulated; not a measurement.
{"title": "SiHCl* → SiCl* + H*, bridging the two atoms of one dimer (Si and Si) on Si(001)-2×1", "sort": "decomposition of an adsorbed fragment", "process": "epitaxy on Si from the vapour, or its doping, pretreatment or contamination", "equation": "SiHCl* → SiCl* + H*", "surface": "Si(001)-2×1: rows of dimers, eight to a cell. It is clean but for the reacting site. The site is the two atoms of one dimer (Si and Si), which the group bridges. In the equation, * marks a group on the surface.", "series": [{"series": "decomposition of an adsorbed fragment, as the reaction changes (crystal: Si; face: (001)-2×1; cover of the other sites: none; bridging the two atoms of one dimer (Si and Si))", "what_changes": "the reaction", "here": "SiHCl* → SiCl* + H*"}, {"series": "decomposition of an adsorbed fragment, as the crystal changes (reaction: SiHCl* → SiCl* + H*; face: (001)-2×1; cover of the other sites: none; site: the two atoms of one dimer, bridged)", "what_changes": "the crystal", "here": "Si, bridging the two atoms of one dimer (Si and Si)"}, {"series": "decomposition of an adsorbed fragment, as the crystal changes (reaction: SiHCl* → SiCl* + H*; face: (001)-2×1; cover of the other sites: none; strain: that of growth on Si; bridging the two atoms of one dimer (Si and Si))", "what_changes": "the crystal", "here": "Si"}, {"series": "decomposition of an adsorbed fragment, as the site changes (reaction: SiHCl* → SiCl* + H*; crystal: Si; face: (001)-2×1; cover of the other sites: none)", "what_changes": "the site", "here": "bridging the two atoms of one dimer (Si and Si)"}, {"series": "decomposition of an adsorbed fragment, as the top layers change (reaction: SiHCl* → SiCl* + H*; crystal: Si; face: (001)-2×1; cover of the other sites: none; site: the two atoms of one dimer, bridged)", "what_changes": "the top layers", "here": "the crystal's own, bridging the two atoms of one dimer (Si and Si)"}], "method": {"slab": "The slab has 7 atomic layers, and was built at the bulk's r²SCAN+rVV10 lattice constants. Its lowest two layers are held, as is the underside's ending of H. The top's reconstruction and cover were chosen, and weren't tested against others. For this record DFT relaxed all but the 64 held atoms of the slab's 147 (Si₁₁₃H₃₃Cl), in a periodic cell of 15.37 by 15.37 Å at 90° (2.36 nm²) that is 25 Å high.", "dft": "Plane-wave PAW DFT in our DFT code, with a cutoff of 510 eV (around which the plane waves fade out), the single k-point (0.25, 0.25), Gaussian smearing of 0.02 eV and a dipole correction. Structures were converged on r²SCAN+rVV10's own forces, to 0.03 eV/Å unless a doubt says otherwise, by our optimiser, in which a learned potential only chooses the next point. Each energy is then a single point with a search for lower electronic states, magnetic ones included. The values in HSE06-D3(BJ), rev-vdW-DF2 and RPBE are such single points on r²SCAN+rVV10's structures, and not those methods' own minima or saddles. RPBE has no dispersion term, so can put a state that dispersion binds, as it does a large adsorbed molecule, far too high.", "search": "Paths were searched with the potential PET-MAD (PET-MAD-S 1.6, learned from r²SCAN without spin), with D3(BJ) added. From 4 choices of reacting atoms it relaxed 105 poses with the bonds half made, tried to climb from 11 of them to saddles, and drove the bonds from 10 other starts, and found 15 paths, repeats included. 2 of the lowest paths were then tried in DFT. The record gives one that runs downhill from the gas if there is one, and otherwise the lowest, preferring those without side reactions. Each saddle has a negative curvature in DFT, and was followed down on both sides. A lower path, or another reaction altogether, may exist.", "zero_point_terms": "They are harmonic, from the vibrations of 9 atoms at and around the reacting bonds, with all the others held. Each is for r²SCAN+rVV10's own states, and needn't suit a method whose value is between others.", "warnings": "The optimiser's points go through the program's interface for dynamics, which can warn of a trajectory's energy whenever the search jumps to an unrelated structure. A real change of electronic state at a given structure shows against its single point, and is then listed as a doubt."}, "known_errors": ["This sort of step missed our check against measurements. Against a barrier that we estimated from the measured lifetime of SiH₃ on Si(001) and an assumed prefactor, with zero-point terms added and the lowest of our mechanisms, r²SCAN+rVV10 was 0.34 eV too low (36% of its size). On the same structures the error was 0.34 eV (37%) in HSE06-D3(BJ), 0.53 eV (56%) in rev-vdW-DF2, 0.40 eV (43%) in RPBE.", "In 94 random steps of this kind, a second search with two to four times the tries found a path more than 0.1 eV lower, or one with no barrier, in 6, where barriers averaged 1.0 eV. Six slower ones hadn't ended, and neither search can find a mechanism that wasn't among its routes.", "On our structures, mostly of non-metals, VASP's single points repeated 133 of r²SCAN+rVV10's barriers to 0.008 eV on average (1% of their mean size), and 159 reaction energies to 0.012 eV (1%). A finer k-mesh moved such values by under 0.01 eV on average (under 1%), and by 0.17 eV at most.", "Energies are electronic ones, extrapolated to no smearing, with no zero-point, thermal or entropy terms and no spin–orbit coupling. They hold for this slab and coverage, and the slab's size wasn't varied for this case."], "doubts": ["Some of these results are doubtful; see the notes after them."], "reacting_bonds": {"site_and_mechanism": "the group's H moves to a surface Si atom that is two bonds from its site", "bonds_to_form": ["H147–Si8"], "bonds_to_break": ["Si145–H147"]}, "outcome": "One saddle was found on the path.", "values": [{"quantity": "barrier", "definition": "The energy of the saddle less that of the surface before the step.", "eV": {"r²SCAN+rVV10": 1.0, "HSE06-D3(BJ)": 1.13, "rev-vdW-DF2": 0.9, "RPBE": 0.89}, "agreement": "The slab's 3 methods with dispersion span 0.23 eV, or 23% of r²SCAN+rVV10's value.", "zero_point_term_to_add_eV": {"r²SCAN+rVV10": -0.09}}, {"quantity": "reverse barrier", "definition": "The energy of the saddle less that of the path's end.", "eV": {"r²SCAN+rVV10": 1.08, "HSE06-D3(BJ)": 1.13, "rev-vdW-DF2": 0.92, "RPBE": 0.83}, "agreement": "The slab's 3 methods with dispersion span 0.21 eV, or 19% of r²SCAN+rVV10's value.", "zero_point_term_to_add_eV": {"r²SCAN+rVV10": -0.08}}, {"quantity": "reaction energy", "definition": "The energy of the path's end less that of the surface before the step. It's negative where the step releases energy. The product is the minimum in which this path ends, and may not be the lowest.", "eV": {"r²SCAN+rVV10": -0.08, "HSE06-D3(BJ)": 0.0, "rev-vdW-DF2": -0.02, "RPBE": 0.05}, "agreement": "The slab's 3 methods with dispersion span 0.08 eV. RPBE, without dispersion, has the opposite sign to r²SCAN+rVV10.", "zero_point_term_to_add_eV": {"r²SCAN+rVV10": -0.01}}], "rate_constants": {"about": "log₁₀ of rates in s⁻¹ over one saddle at one site, by harmonic transition-state theory. Each takes its method's energies, and r²SCAN+rVV10's quantum vibrations of the atoms that the zero-point terms cover, with those under 50 cm⁻¹ raised to that. The spread is that of the methods with dispersion. It isn't the whole error, since tunnelling, other paths, anharmonic motion and the other atoms' entropy are left out. None is given where a barrier is too low for the theory, or from a molecule that the method binds by under 3kT. They haven't been checked against measurements, and aren't rates of growth or etching.", "tables": [{"of": "From the surface before the step over the saddle.", "rates": [{"celsius": 400, "log10_per_second": {"r²SCAN+rVV10": 6.2, "HSE06-D3(BJ)": 5.2, "rev-vdW-DF2": 6.9, "RPBE": 7.0}, "spread_in_decades": 1.7}, {"celsius": 600, "log10_per_second": {"r²SCAN+rVV10": 7.8, "HSE06-D3(BJ)": 7.0, "rev-vdW-DF2": 8.4, "RPBE": 8.4}, "spread_in_decades": 1.4}, {"celsius": 800, "log10_per_second": {"r²SCAN+rVV10": 8.8, "HSE06-D3(BJ)": 8.2, "rev-vdW-DF2": 9.3, "RPBE": 9.4}, "spread_in_decades": 1.1}, {"celsius": 1000, "log10_per_second": {"r²SCAN+rVV10": 9.5, "HSE06-D3(BJ)": 9.0, "rev-vdW-DF2": 9.9, "RPBE": 10.0}, "spread_in_decades": 0.9}]}, {"of": "Backwards from the path's end over the saddle.", "rates": [{"celsius": 400, "log10_per_second": {"r²SCAN+rVV10": 5.5, "HSE06-D3(BJ)": 5.1, "rev-vdW-DF2": 6.7, "RPBE": 7.3}, "spread_in_decades": 1.6}, {"celsius": 600, "log10_per_second": {"r²SCAN+rVV10": 7.2, "HSE06-D3(BJ)": 7.0, "rev-vdW-DF2": 8.2, "RPBE": 8.7}, "spread_in_decades": 1.2}, {"celsius": 800, "log10_per_second": {"r²SCAN+rVV10": 8.4, "HSE06-D3(BJ)": 8.1, "rev-vdW-DF2": 9.1, "RPBE": 9.5}, "spread_in_decades": 1.0}, {"celsius": 1000, "log10_per_second": {"r²SCAN+rVV10": 9.1, "HSE06-D3(BJ)": 8.9, "rev-vdW-DF2": 9.8, "RPBE": 10.1}, "spread_in_decades": 0.9}]}]}, "notes": ["A separate search over sites and conformers found no product of this equation alone that lies more than 0.05 eV below this path's.", "HSE06-D3(BJ)'s values are less sure, since the program warned of the surface before the step, the saddle and the path's end (dispersion reference change)."], "states": {"about": "All of these are r²SCAN+rVV10's, unless a key names another method. An atom's number is its place in the cell, and a bonded neighbour is any atom within about 1.3 times the sum of the covalent radii, which at a saddle can be a mere contact. Energies count from the surface before the step, with any arriving gas far away. An imaginary wavenumber is from DFT's curvature along a direction that the optimiser's model gave, so its size is a lower limit. Stiff vibrations are the harmonic ones above 1300 cm⁻¹, of the atoms around the reacting bonds alone. Bader's charges are left out where their basins were doubtful, and on a slab with covalent bonds between like atoms, where their signs can mislead. Löwdin's are on another scale, and are too positive by the electrons that their orbitals miss, as their mean shows. Atoms' moments are Hirshfeld's. A slab's gap and edges are those of the whole thin slab at its k-points, surface states and underside included, so they aren't the material's own. Those points omit Γ, so they can overstate even the slab's gap, and serve only to compare states. The dipole is the whole cell's, and is positive where its positive end is on top.", "in_order": [{"state": "the surface before the step", "is": "a minimum", "energy_eV": 0.0, "lengths_Å": {"H147–Si8": 3.71, "Si145–H147": 1.48}, "stiff_vibrations_per_cm": [2202], "bonded_neighbours_Å": {"Si8": "Si7 2.32, Si20 2.38, Si24 2.38", "Si145": "H147 1.48, Cl146 2.05, Si11 2.32, Si12 2.32", "H147": "Si145 1.48"}, "loewdin_charges_e": {"Si8": -0.14, "Si145": 0.56, "H147": -0.04, "mean of all atoms": 0.04}, "gap_eV": {"r²SCAN+rVV10": 0.63, "HSE06-D3(BJ)": 1.01}, "band_edges_from_the_vacuum_eV": {"r²SCAN+rVV10": {"highest_filled": -5.33, "lowest_empty": -4.7}, "HSE06-D3(BJ)": {"highest_filled": -5.51, "lowest_empty": -4.5}}, "dipole_e_Å": -0.3}, {"state": "the path's start", "is": "a minimum", "energy_eV": 0.0, "lengths_Å": {"H147–Si8": 3.7, "Si145–H147": 1.48}}, {"state": "the saddle", "is": "a saddle", "energy_eV": 1.0, "lengths_Å": {"H147–Si8": 1.67, "Si145–H147": 1.98}, "angles_deg": {"Si145–H147–Si8": 134}, "imaginary_wavenumber_per_cm": 834, "bonded_neighbours_Å": {"Si8": "H147 1.67, Si24 2.37, Si7 2.38, Si20 2.42", "Si145": "Cl146 2.07, Si12 2.31, Si11 2.35", "H147": "Si8 1.67"}, "loewdin_charges_e": {"Si8": 0.02, "Si145": 0.36, "H147": -0.02, "mean of all atoms": 0.04}, "gap_eV": {"r²SCAN+rVV10": 0.26, "HSE06-D3(BJ)": 0.55}, "dipole_e_Å": -0.42}, {"state": "the path's end", "is": "a minimum", "energy_eV": -0.08, "lengths_Å": {"H147–Si8": 1.49, "Si145–H147": 4.11}, "stiff_vibrations_per_cm": [2171], "bonded_neighbours_Å": {"Si8": "H147 1.49, Si20 2.35, Si24 2.36, Si7 2.39", "Si145": "Cl146 2.10, Si11 2.34, Si12 2.36", "H147": "Si8 1.49"}, "loewdin_charges_e": {"Si8": 0.18, "Si145": 0.29, "H147": -0.04, "mean of all atoms": 0.04}, "moments_muB": {"cell": 0.0, "Si7": -0.56, "Si145": 0.29, "Si12": 0.14, "Si11": 0.12}, "gap_eV": {"r²SCAN+rVV10": 0.41, "HSE06-D3(BJ)": 0.78}, "dipole_e_Å": -0.38}]}, "structures": {"about": "Positions in Å of the reacting groups and the atoms that hold them, with the vacuum along +z. The slab is periodic in its plane, so two bonded atoms may be printed a cell apart. The minima and saddles are r²SCAN+rVV10's.", "the path's start": "Si7 8.74 3.79 14.55; Si8 10.95 3.84 15.26; Si11 8.45 7.68 14.91; Si12 10.89 7.69 14.89; Si20 11.43 2.02 13.80; Si24 11.42 5.67 13.80; Si145 9.67 7.61 16.87; Cl146 9.61 9.21 18.16; H147 9.64 6.35 17.64", "the saddle": "Si7 8.53 3.81 14.54; Si8 10.83 3.96 15.14; Si11 8.45 7.56 15.04; Si12 10.91 7.69 14.93; Si20 11.51 2.02 13.87; Si24 11.41 5.76 13.70; Si145 9.84 6.75 16.74; Cl146 9.89 7.55 18.65; H147 10.54 4.92 16.47", "the path's end": "Si7 8.40 3.83 14.94; Si8 10.79 3.85 15.00; Si11 8.35 7.66 14.93; Si12 10.86 7.69 14.94; Si20 11.43 1.96 13.75; Si24 11.43 5.75 13.76; Si145 9.58 7.50 16.91; Cl146 9.53 9.42 17.77; H147 11.35 3.83 16.38"}, "notes_on_the_results": {"doubts": ["A lower electronic state turned up at the path's end, and was relaxed there. The path itself was followed in a higher one."]}, "run_times": ["relaxations with the learned potential PET-MAD and D3(BJ) (147 atoms): 32 s on 8 vCPUs (AMD EPYC).", "r²SCAN+rVV10 relaxation in our DFT code, with the learned potential PET-MAD choosing the steps, 7 runs (147 to 149 atoms): 80 to 927 s each on 16 vCPUs (AMD EPYC, Intel Xeon).", "r²SCAN+rVV10 single point in our DFT code, with a search for lower electronic states, 9 runs (147 atoms): 168 to 822 s each on 16 vCPUs (AMD EPYC, Intel Xeon).", "search for the step's paths with the learned potential PET-MAD and D3(BJ) (147 atoms): 1,887 s on 16 vCPUs (Intel Xeon).", "r²SCAN+rVV10 search for saddles and their ends in our DFT code, with the learned potential PET-MAD choosing the steps (147 atoms): 2,250 s on 16 vCPUs (Intel Xeon).", "rev-vdW-DF2 single point in our DFT code, with a search for lower electronic states (147 atoms): 166 s on 16 vCPUs (AMD EPYC 9755).", "RPBE single point in our DFT code, with a search for lower electronic states (147 atoms): 91 s on 16 vCPUs (Intel Xeon).", "HSE06-D3(BJ) single point in our DFT code, with a search for lower electronic states (147 atoms): 868 s on 16 vCPUs (Intel Xeon).", "rev-vdW-DF2 single points on 2 structures in our DFT code, with a search for lower electronic states (147 atoms): 335 s on 16 vCPUs (Intel Xeon).", "RPBE single points on 2 structures in our DFT code, with a search for lower electronic states (147 atoms): 285 s on 16 vCPUs (Intel Xeon).", "HSE06-D3(BJ) single points on 2 structures in our DFT code, with a search for lower electronic states (147 atoms): 1,361 s on 16 vCPUs (AMD EPYC).", "r²SCAN+rVV10 force constants by finite differences in our DFT code, 3 runs (147 atoms): 535 to 4,405 s each on 16 vCPUs (AMD EPYC, Intel Xeon).", "search for the lowest product with the learned potential PET-MAD and D3(BJ) (147 atoms): 449 s on 16 vCPUs (AMD EPYC)."]}